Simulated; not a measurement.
{"formula": "NH4MgBr3", "space_group": "P6_3", "property": "refractive index and optical absorption", "method": {"name": "r²SCAN+rVV10 by independent particles, moved to HSE06's gap, without excitons, local fields, phonons or spin–orbit coupling", "program": "dft", "known_error": "In our tests on 54 crystals with direct gaps over 1.2 eV, it missed the refractive index measured below the gap by 3% on average, while Abbe numbers were about a quarter too high, and absorption near the edge was often only half the measured."}, "notes": ["Local fields would lower the index and the absorption most for light polarised perpendicular to its chains.", "The onsets rest on HSE06's gap, which is too narrow in such halides, and leave out excitons, which lower a real edge and so take back part of that error. In our tests on five, that gap lay from 1.5 eV under the measured edge of absorption to 0.3 above it.", "The remaining notes are on the crystal's structure and ground state.", "The gap in r²SCAN+rVV10 is typically 20 to 30% too narrow, by our tests."], "caution": "Some of these results are doubtful; see the notes after them.", "structure": {"cell": {"a": 7.41, "c": 6.5}, "sites": [["N", "2b", "1/3", "2/3", 0], ["H", "2b", "1/3", "2/3", 0.1576], ["H", "6c", 0.201, 0.6664, 0.9503], ["Mg", "2a", 0, 0, 0.1861], ["Br", "6c", 0.1202, 0.3251, 0.4349]], "relaxed_in": "r²SCAN+rVV10", "starting_structure": "a calculated one from the Alexandria database"}, "values": {"refractive_index_at_long_wavelengths": 1.74, "electronic_permittivity": 3.03, "refractive_index_at_589_nm": 1.77, "refractive_index_at_589_nm_by_polarisation": {"across c": 1.78, "along c": 1.75}, "birefringence_at_long_wavelengths": 0.022, "birefringence_at_589_nm": 0.025, "abbe_number": 38, "onset_of_direct_absorption_at_1_per_μm_eV": 5.57, "onset_above_band_gap_eV": 0.13, "onset_of_direct_absorption_at_10_per_μm_eV": 6.33, "direct_absorption_at_589_nm_per_μm": 0, "efficiency_of_an_ideal_solar_cell_0.5_μm_thick_by_direct_absorption_percent": 0.0}, "ground_state": {"method": "r²SCAN+rVV10", "program": "dft", "energy_above_hull_meV_per_atom": 8, "magnetic_order": "none"}, "notes_on_the_results": {"notes": ["Every transition is moved up by 0.62 eV, which makes the least direct gap 5.47 eV, as in HSE06. The band gap in HSE06 is 5.45 eV, and without phonons nothing is absorbed between the two.", "The transition across r²SCAN+rVV10's least direct gap, at Γ, is forbidden or nearly so: its Kane energy 2|p|²/m is under 0.01 eV. The first transition at that point whose mean Kane energy is 1 eV or more lies 0.09 eV higher.", "Some polarisation reaches 1 per μm at 5.56 eV, and at 5.76 eV all of them do, a spread of 0.20 eV. By axis, it is first reached at 5.56 eV across c and 5.76 eV along c.", "Up to 12 eV, the mean ε₂, smoothed by 0.1 eV, has a peak of 6.7 at 9.0 eV.", "Spin–orbit coupling, which is left out, narrows the band gap by 0.09 eV, and may move the onsets by as much.", "The remaining notes are on the crystal's structure and ground state.", "The crystal's relaxation moved far from the starting structure."]}, "run_times": {"this_property": ["HSE06 single point with band energies (18 atoms, 3×3×3 k-mesh, bands at 4 k-points): 15 s on 16 vCPUs (AMD EPYC).", "r²SCAN+rVV10 single point with independent-particle optics (18 atoms, 80 k-points, 103 bands, k·p interpolation between the k-points): 36 s on 4 vCPUs (AMD EPYC).", "r²SCAN+rVV10 single point with independent-particle optics (18 atoms, 80 k-points, 1 k-point for the optics, 38 empty bands): 21 s on 4 vCPUs (AMD EPYC).", "Together these used 7.8 vCPU-minutes."]}}